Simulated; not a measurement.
{"formula": "Hf5Ru6Sn", "space_group": "Immm", "property": "Mössbauer parameters", "of": {"nucleus": "99Ru"}, "method": {"name": "r²SCAN", "program": "dft", "known_error": "In our tests its isomer shifts missed 11 measured ones by 0.06 mm/s on average, of a range of 1.9."}, "notes": ["The parameters are for atoms at rest. Velocities are for the γ ray of 89.4 keV. The coupling is eQVzz, for the excited level's tabulated quadrupole moment Q of +231 mb (Stone, IAEA, INDC(NDS)-0833, 2021). A site's number counts its element's sites in the structure's order.", "The isomer shift is against Ru metal, from the density at the nucleus by a straight line that is fitted to the measured shifts of 11 sites. Four of those are complex ions, which we calculated in salts of our own choice. We haven't compared this nucleus's calculated couplings with measured ones.", "Spin–orbit coupling is left out, which can move the gradients at and beside Hf and Sn. In our tests it moved some heavy elements' by next to nothing, and Bi's in Bi₂Se₃ by over half.", "Where the asymmetry is near 1, the signs and Vzz's axis say little."], "structure": {"cell": {"a": 4.555, "b": 6.453, "c": 13.689}, "sites": [["Hf", "2a", 0, 0, 0], ["Hf", "4i", 0, 0, 0.3371], ["Hf", "4j", 0.5, 0, 0.168], ["Ru", "4h", 0, 0.2555, 0.5], ["Ru", "8l", 0, 0.2476, 0.1682], ["Sn", "2d", 0.5, 0, 0.5]], "relaxed_in": "r²SCAN", "starting_structure": "a guess, made by putting other elements into another crystal's structure, and relaxing or resizing it with learned potentials"}, "values": {"sites": {"Ru1": {"isomer_shift_mm_per_s": -0.31, "quadrupole_coupling_mm_per_s": 0.07, "Vzz_1e21_V_per_m2": 0.92, "asymmetry": 0.88, "Vzz_axis": "along c"}, "Ru2": {"isomer_shift_mm_per_s": -0.21, "quadrupole_coupling_mm_per_s": -0.04, "Vzz_1e21_V_per_m2": -0.54, "asymmetry": 0.46, "Vzz_axis": "at 87° to its shortest bond (to Hf)"}}, "mean_isomer_shift_mm_per_s": -0.24}, "ground_state": {"method": "r²SCAN", "program": "dft", "energy_above_hull_meV_per_atom": 4, "magnetic_order": "none"}, "notes_on_the_results": {"notes": ["By Löwdin's projections, Ru1's d orbitals hold 7.49 electrons, and dxy + dx²−y² − (dxz + dyz)/2 − dz² is +0.02, with z along the axis of Vzz; Ru2's d orbitals hold 7.43 electrons, and dxy + dx²−y² − (dxz + dyz)/2 − dz² is −0.01, with z along the axis of Vzz. These counts move charge from anions to cations, so they compare only between sites with like neighbours, and to about 0.03 electron. A positive imbalance makes Vzz more positive, but uneven p orbitals, which aren't counted, often outweigh it."]}, "run_times": {"this_property": ["r²SCAN single point with electric field gradients, 2 runs (12 atoms): 23 s (480 k-points) and 33 s (960 k-points) on 16 vCPUs (Intel Xeon).", "r²SCAN single point (12 atoms, 480 k-points): 31 s on 16 vCPUs (Intel Xeon).", "Together these used 23 vCPU-minutes."]}}